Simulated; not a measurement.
{"formula": "ScCoP", "space_group": "P2_1/m", "property": "orbital make-up of the electronic states", "method": {"name": "r²SCAN, with Löwdin's projections of the states", "program": "our DFT code", "known_error": "In our tests on 61 crystals, our DFT code and VASP agreed within 0.05 eV on a centre and 1 point on a share nine times in ten, but another choice of orbitals often changes a share by 10 to 60% of itself, and typically moves a centre by 0.1 eV, or by 0.3 for an early metal's d and 0.7 for a metal's p."}, "notes": ["Our DFT code projects the states on free atoms' orbitals, made orthogonal by Löwdin's method, and our own script averages over energy, so counts and shares are approximate.", "A shell's centre is the mean energy of the middle 80% of its filled states, over all its element's atoms, and its marks are the means around their 10% and 90% points. Its count includes its share of the bonds, so a formally empty shell has one too.", "Energies are from the Fermi level, and states are counted down to −12 eV, or −17 for Sc 3d and P 3p. A shell may have gaps between its marks, so its centre is a mean and needn't be a level. Weight in a distant band can pull a mark far out, and the centre too.", "Densities of states are of both spins, and are converged to about 5%, except beside narrow peaks and in dips. Those at the Fermi level are averaged over about 0.1 eV, so beside a steep edge they take in its tail.", "The rest of the states lies in shells that aren't named, such as most elements' outer s, or in no orbital, as between the atoms. Most metals' empty p shells aren't projected on, so their neighbours' counts and shares take in part of that weight.", "The d shell of Sc is wide enough to take in part of the neighbours' states, so its weight in the filled states and at the Fermi level can be too high.", "The remaining notes are on the crystal's structure and ground state.", "r²SCAN puts the magnetic metals Cr, Fe and Co too low in energy beside many of their compounds, so one that has been made can seem unstable, most of all where that element is among its competing phases.", "r²SCAN can give a metal moments that are too large, or that the real one lacks, and can choose the wrong order."], "caution": "The crystal's structure or ground state is in some doubt; see the notes after the results.", "values": {"filled_shells": {"Sc 3d": {"electrons_per_atom": 2.1, "centre_eV": -2.67, "lower_mark_eV": -7.8, "upper_mark_eV": -0.5}, "Co 3d": {"electrons_per_atom": 8.0, "centre_eV": -1.97, "lower_mark_eV": -4.3, "upper_mark_eV": -0.6}, "P 3p": {"electrons_per_atom": 3.9, "centre_eV": -4.54, "lower_mark_eV": -6.3, "upper_mark_eV": -2.0}}, "states_at_the_fermi_level_per_eV_per_atom": 0.38, "mean_states_per_eV_per_atom_in_ranges_from_the_fermi_level": {"−1.5 to 0 eV": 0.91, "−0.3 to 0 eV": 0.51, "0 to 0.3 eV": 0.4, "0 to 1.5 eV": 0.48}, "shares_at_the_fermi_level_percent": {"Co 3d": 56, "Sc 3d": 29, "P 3p": 9, "the rest": 6}, "states_at_the_fermi_level_per_eV_per_atom_of_its_element": {"Sc 3d": 0.33, "Co 3d": 0.64, "P 3p": 0.11}}, "structure": {"cell": {"a": 6.209, "b": 3.727, "c": 10.645, "beta": 89.93}, "sites": [["Sc", "2e", 0.0108, 0.25, 0.2026], ["Sc", "2e", 0.5108, 0.25, 0.1256], ["Sc", "2e", 0.6589, 0.25, 0.4231], ["Co", "2e", 0.0118, 0.25, 0.5873], ["Co", "2e", 0.1502, 0.25, 0.961], ["Co", "2e", 0.6521, 0.25, 0.7056], ["P", "2e", 0.2239, 0.25, 0.4092], ["P", "2e", 0.2771, 0.25, 0.75], ["P", "2e", 0.7809, 0.25, 0.9263]], "relaxed_in": "r²SCAN", "starting_structure": "a calculated one from the Alexandria database"}, "ground_state": {"method": "r²SCAN", "program": "our DFT code", "energy_above_hull_meV_per_atom": 25, "magnetic_order": "ferromagnetic"}, "notes_on_the_results": {"notes": ["Within 1.5 eV of the Fermi level the density of states, per eV and atom and averaged over about 0.1 eV, is highest (1.43) at the lower end of that range. Within 1.5 eV of the Fermi level it is lowest (0.32) at +0.70 eV.", "The remaining notes are on the crystal's structure and ground state.", "The crystal lies 25 meV per atom above another structure of this formula, one from the Materials Project in space group Pnma."]}, "run_times": {"this_property": ["Our DFT code, r²SCAN single point with density of states (18 atoms, 240 k-points, 1,386-point k-mesh for the density of states, spin-polarised): 6.3 min on 16 vCPUs (Intel Xeon)."]}}